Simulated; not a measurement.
{"series": "The ions of TaFₙCl2, in the gas", "what_changes": "the number of F ligands, n", "about": "These values are gathered from the members' own records, and the series may have further members that aren't given here. A pair of members is compared in the methods that have both. The methods disagree on it if two put it in opposite orders, each by more than any stated margin, and it's otherwise too close to tell if one is within that margin. Signs are counted likewise. A percentage is null where the mean size is within the margin. Agreement between methods doesn't show that they're right.", "quantities": [{"quantity": "the vertical ionisation energy, in eV", "methods_and_checks": ["Single points in PySCF, in a triple-zeta basis with diffuse functions (quadruple zeta for CCSD(T)), on ωB97X-D3(BJ) structures, with a shared spin–orbit shift and, unless the value is vertical, zero-point energy. A member may never have been made. The check that follows covers only the members that are marked as within it. On 24 measured vertical ionisation energies of transition metals' compounds (d⁰ and d¹⁰ halides and oxides, metallocenes and two carbonyls), ωB97M-V is off by a mean of 0.22 eV (2.3%), which passes the limit of 5% that was set beforehand, as do its trends."], "members": [{"member": "TaCl2", "note": "The methods disagree on the spin of TaCl2: the doublet is lower in ωB97M-V, by up to 0.03 eV. The relaxed TaCl2 is taken as the quartet in every method.", "ωB97M-V": 8.09, "PBE0-D3(BJ)": 8.14, "r²SCAN-D4": 8.08, "B2GP-PLYP-D3(BJ)": 8.01, "CCSD(T)": 8.09}, {"member": "TaFCl2", "note": "The triplet of TaFCl2 lies too close to its singlet to be sure of its spin. In ωB97M-V, TaFCl2 is a mixture of spins (⟨S²⟩ is 0.29, against 0.00 for a pure singlet), and no energy is corrected for that.", "ωB97M-V": 7.99, "PBE0-D3(BJ)": 7.83, "r²SCAN-D4": 7.77, "B2GP-PLYP-D3(BJ)": 7.8, "CCSD(T)": 7.87}, {"member": "TaF2Cl2", "ωB97M-V": 8.34, "PBE0-D3(BJ)": 8.25, "r²SCAN-D4": 8.12, "B2GP-PLYP-D3(BJ)": 8.13, "CCSD(T)": 8.18}, {"member": "TaF3Cl2", "ωB97M-V": 12.7, "PBE0-D3(BJ)": 12.29, "r²SCAN-D4": 11.96, "B2GP-PLYP-D3(BJ)": 12.66, "CCSD(T)": 12.73}], "agreement": {"margin": 0.05, "all methods": {"on_each_member's_sign": {"agree": 4, "disagree": 0}, "on_each_pair's_order": {"agree": 5, "disagree": 0, "too_close_to_tell": 1}}, "PBE0-D3(BJ) against ωB97M-V": {"on_each_member's_sign": {"agree": 4, "disagree": 0}, "on_each_pair's_order": {"agree": 6, "disagree": 0}, "mean_difference": -0.152, "mean_absolute_difference_as_percent_of_the_mean_size": 1.9, "mean_absolute_difference_in_changes_between_members_as_percent_of_their_mean_size": 10.1}, "r²SCAN-D4 against ωB97M-V": {"on_each_member's_sign": {"agree": 4, "disagree": 0}, "on_each_pair's_order": {"agree": 5, "disagree": 0, "too_close_to_tell": 1}, "mean_difference": -0.297, "mean_absolute_difference_as_percent_of_the_mean_size": 3.2, "mean_absolute_difference_in_changes_between_members_as_percent_of_their_mean_size": 15.2}, "B2GP-PLYP-D3(BJ) against ωB97M-V": {"on_each_member's_sign": {"agree": 4, "disagree": 0}, "on_each_pair's_order": {"agree": 6, "disagree": 0}, "mean_difference": -0.13, "mean_absolute_difference_as_percent_of_the_mean_size": 1.4, "mean_absolute_difference_in_changes_between_members_as_percent_of_their_mean_size": 4.3}, "CCSD(T) against ωB97M-V": {"on_each_member's_sign": {"agree": 4, "disagree": 0}, "on_each_pair's_order": {"agree": 6, "disagree": 0}, "mean_difference": -0.0625, "mean_absolute_difference_as_percent_of_the_mean_size": 0.8, "mean_absolute_difference_in_changes_between_members_as_percent_of_their_mean_size": 4.8}}}, {"quantity": "the adiabatic ionisation energy, in eV", "methods_and_checks": ["Single points in PySCF, in a triple-zeta basis with diffuse functions (quadruple zeta for CCSD(T)), on ωB97X-D3(BJ) structures, with a shared spin–orbit shift and, unless the value is vertical, zero-point energy. A member may never have been made. Each ion has the lowest form that any start reached. Other isomers weren't searched for, and may lie lower. The check that follows covers only the members that are marked as within it. On 23 measured adiabatic ionisation energies of transition metals' compounds (small oxides, carbonyls, Cp compounds and three monofluorides), ωB97M-V is off by a mean of 0.22 eV (2.9%), which passes the limit of 5% that was set beforehand, as do its trends."], "members": [{"member": "TaCl2", "note": "The methods disagree on the spin of TaCl2: the doublet is lower in ωB97M-V, by up to 0.03 eV. The relaxed TaCl2 is taken as the quartet in every method.", "ωB97M-V": 7.72, "PBE0-D3(BJ)": 7.76, "r²SCAN-D4": 7.7, "B2GP-PLYP-D3(BJ)": 7.7, "CCSD(T)": 7.82}, {"member": "TaFCl2", "note": "The triplet of TaFCl2 lies too close to its singlet to be sure of its spin. In ωB97M-V, TaFCl2 is a mixture of spins (⟨S²⟩ is 0.29, against 0.00 for a pure singlet), and no energy is corrected for that.", "ωB97M-V": 7.87, "PBE0-D3(BJ)": 7.7, "r²SCAN-D4": 7.66, "B2GP-PLYP-D3(BJ)": 7.69, "CCSD(T)": 7.79}, {"member": "TaF2Cl2", "ωB97M-V": 7.45, "PBE0-D3(BJ)": 7.35, "r²SCAN-D4": 7.26, "B2GP-PLYP-D3(BJ)": 7.3, "CCSD(T)": 7.37}, {"member": "TaF3Cl2", "ωB97M-V": 10.95, "PBE0-D3(BJ)": 10.78, "r²SCAN-D4": 10.75, "B2GP-PLYP-D3(BJ)": 10.96, "CCSD(T)": 11.04}], "agreement": {"margin": 0.05, "all methods": {"on_each_member's_sign": {"agree": 4, "disagree": 0}, "on_each_pair's_order": {"agree": 5, "disagree": 1}}, "PBE0-D3(BJ) against ωB97M-V": {"on_each_member's_sign": {"agree": 4, "disagree": 0}, "on_each_pair's_order": {"agree": 5, "disagree": 1}, "mean_difference": -0.1, "mean_absolute_difference_as_percent_of_the_mean_size": 1.4, "mean_absolute_difference_in_changes_between_members_as_percent_of_their_mean_size": 6.6}, "r²SCAN-D4 against ωB97M-V": {"on_each_member's_sign": {"agree": 4, "disagree": 0}, "on_each_pair's_order": {"agree": 5, "disagree": 0, "too_close_to_tell": 1}, "mean_difference": -0.155, "mean_absolute_difference_as_percent_of_the_mean_size": 1.8, "mean_absolute_difference_in_changes_between_members_as_percent_of_their_mean_size": 5.4}, "B2GP-PLYP-D3(BJ) against ωB97M-V": {"on_each_member's_sign": {"agree": 4, "disagree": 0}, "on_each_pair's_order": {"agree": 5, "disagree": 0, "too_close_to_tell": 1}, "mean_difference": -0.085, "mean_absolute_difference_as_percent_of_the_mean_size": 1.1, "mean_absolute_difference_in_changes_between_members_as_percent_of_their_mean_size": 6.6}, "CCSD(T) against ωB97M-V": {"on_each_member's_sign": {"agree": 4, "disagree": 0}, "on_each_pair's_order": {"agree": 5, "disagree": 0, "too_close_to_tell": 1}, "mean_difference": 0.0075, "mean_absolute_difference_as_percent_of_the_mean_size": 1.0, "mean_absolute_difference_in_changes_between_members_as_percent_of_their_mean_size": 6.7}}}, {"quantity": "the adiabatic electron affinity, in eV", "methods_and_checks": ["Single points in PySCF, in a triple-zeta basis with diffuse functions (quadruple zeta for CCSD(T)), on ωB97X-D3(BJ) structures, with a shared spin–orbit shift and, unless the value is vertical, zero-point energy. A member may never have been made. Each ion has the lowest form that any start reached. Other isomers weren't searched for, and may lie lower. The check that follows covers only the members that are marked as within it. On 36 measured adiabatic electron affinities of transition metals' compounds (mostly oxides and carbonyls, with only two halides), ωB97M-V is off by a mean of 0.20 eV (9.8%), which passes the limit of 12% that was set beforehand, as do its trends."], "members": [{"member": "TaCl2", "note": "The methods disagree on the spin of TaCl2: the doublet is lower in ωB97M-V, by up to 0.03 eV. The relaxed TaCl2 is taken as the quartet in every method. The methods disagree on the spin of TaCl2⁻: the singlet is lower in r²SCAN-D4, by up to 0.10 eV. The relaxed TaCl2⁻ is taken as the triplet in every method.", "ωB97M-V": 1.7, "PBE0-D3(BJ)": 1.34, "r²SCAN-D4": 1.2, "B2GP-PLYP-D3(BJ)": 1.56, "CCSD(T)": 1.62}, {"member": "TaFCl2", "note": "The triplet of TaFCl2 lies too close to its singlet to be sure of its spin. In ωB97M-V, TaFCl2 is a mixture of spins (⟨S²⟩ is 0.29, against 0.00 for a pure singlet), and no energy is corrected for that.", "ωB97M-V": 1.13, "PBE0-D3(BJ)": 1.13, "r²SCAN-D4": 1.06, "B2GP-PLYP-D3(BJ)": 1.2, "CCSD(T)": 1.25}, {"member": "TaF2Cl2", "ωB97M-V": 2.02, "PBE0-D3(BJ)": 1.8, "r²SCAN-D4": 1.8, "B2GP-PLYP-D3(BJ)": 1.96, "CCSD(T)": 2.1}, {"member": "TaF3Cl2", "ωB97M-V": 2.05, "PBE0-D3(BJ)": 1.87, "r²SCAN-D4": 1.69, "B2GP-PLYP-D3(BJ)": 1.86, "CCSD(T)": 1.95}], "agreement": {"margin": 0.05, "all methods": {"on_each_member's_sign": {"agree": 4, "disagree": 0}, "on_each_pair's_order": {"agree": 5, "disagree": 1}}, "PBE0-D3(BJ) against ωB97M-V": {"on_each_member's_sign": {"agree": 4, "disagree": 0}, "on_each_pair's_order": {"agree": 5, "disagree": 0, "too_close_to_tell": 1}, "mean_difference": -0.19, "mean_absolute_difference_as_percent_of_the_mean_size": 11.0, "mean_absolute_difference_in_changes_between_members_as_percent_of_their_mean_size": 36.4}, "r²SCAN-D4 against ωB97M-V": {"on_each_member's_sign": {"agree": 4, "disagree": 0}, "on_each_pair's_order": {"agree": 5, "disagree": 0, "too_close_to_tell": 1}, "mean_difference": -0.287, "mean_absolute_difference_as_percent_of_the_mean_size": 16.7, "mean_absolute_difference_in_changes_between_members_as_percent_of_their_mean_size": 46.4}, "B2GP-PLYP-D3(BJ) against ωB97M-V": {"on_each_member's_sign": {"agree": 4, "disagree": 0}, "on_each_pair's_order": {"agree": 5, "disagree": 0, "too_close_to_tell": 1}, "mean_difference": -0.08, "mean_absolute_difference_as_percent_of_the_mean_size": 6.7, "mean_absolute_difference_in_changes_between_members_as_percent_of_their_mean_size": 27.9}, "CCSD(T) against ωB97M-V": {"on_each_member's_sign": {"agree": 4, "disagree": 0}, "on_each_pair's_order": {"agree": 5, "disagree": 0, "too_close_to_tell": 1}, "mean_difference": 0.005, "mean_absolute_difference_as_percent_of_the_mean_size": 5.5, "mean_absolute_difference_in_changes_between_members_as_percent_of_their_mean_size": 26.6}}}, {"quantity": "the peak of the total cross section for ionisation by electrons, in Å²", "methods_and_checks": ["The binary-encounter-Bethe (BEB) model, on PySCF's Hartree–Fock orbitals with its threshold moved to DFT's ionisation energy, or on G₀W₀'s levels from ωB97X-D3(BJ). Both have core potentials beyond Ne. On 1 measured peak cross section of a transition metal's compound, BEB on Hartree–Fock's levels is off by 0.30 Å² (2.0%), but that is too few to judge."], "members": [{"member": "TaCl2", "note": "The methods disagree on the spin of TaCl2: the doublet is lower in ωB97M-V, by up to 0.03 eV. The relaxed TaCl2 is taken as the quartet in every method.", "BEB on Hartree–Fock's levels": 11.5, "BEB on G₀W₀'s levels": 12.5}, {"member": "TaFCl2", "note": "The triplet of TaFCl2 lies too close to its singlet to be sure of its spin. In ωB97M-V, TaFCl2 is a mixture of spins (⟨S²⟩ is 0.29, against 0.00 for a pure singlet), and no energy is corrected for that.", "BEB on Hartree–Fock's levels": 11.3, "BEB on G₀W₀'s levels": 12.7}, {"member": "TaF2Cl2", "BEB on Hartree–Fock's levels": 11.2, "BEB on G₀W₀'s levels": 13.1}, {"member": "TaF3Cl2", "BEB on Hartree–Fock's levels": 11.2, "BEB on G₀W₀'s levels": 13.3}], "agreement": {"BEB on G₀W₀'s levels against BEB on Hartree–Fock's levels": {"on_each_member's_sign": {"agree": 4, "disagree": 0}, "on_each_pair's_order": {"agree": 0, "disagree": 5, "too_close_to_tell": 1}, "mean_difference": 1.6, "mean_absolute_difference_as_percent_of_the_mean_size": 14.2, "mean_absolute_difference_in_changes_between_members_as_percent_of_their_mean_size": 380.0}}}, {"quantity": "the mean static electronic polarisability, in Å³", "methods_and_checks": ["ωB97M-V without its VV10 term, in PySCF, with all electrons in x2c-TZVPPall and diffuse functions. The polarisability is the electronic part alone, from the dipole in small static fields. The check that follows covers only the members that are marked as within it. On 16 measured polarisabilities (of hydrides, halides, three metallocenes and OsO4), ωB97M-V is off by a mean of 0.31 Å³ (3.6%), which passes the limit of 6% that was set beforehand, as do its trends."], "members": [{"member": "TaCl2", "note": "The methods disagree on the spin of TaCl2: the doublet is lower in ωB97M-V, by up to 0.03 eV. The relaxed TaCl2 is taken as the quartet in every method.", "ωB97M-V": 11.2}, {"member": "TaFCl2", "note": "The triplet of TaFCl2 lies too close to its singlet to be sure of its spin. In ωB97M-V, TaFCl2 is a mixture of spins (⟨S²⟩ is 0.29, against 0.00 for a pure singlet), and no energy is corrected for that.", "ωB97M-V": 11.0}, {"member": "TaF2Cl2", "ωB97M-V": 10.3}, {"member": "TaF3Cl2", "ωB97M-V": 10.2}]}]}